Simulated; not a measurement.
{"formula": "Ba2ZrTiO6", "space_group": "Fm-3m", "property": "point defect", "of": {"defect": "Mn on Zr's site"}, "method": {"name": "HSE06 supercell at one k-point, with the atoms held where r²SCAN left them after a search in PBEsol, and corrected for its size", "program": "VASP 6.6.1, with our DFT code for the band gap and the permittivities, and pydefect 0.10.1 for the correction", "known_error": "Twelve levels of V to Ni in five semiconductors, none an oxide or halide, lay 0.2 eV too near the valence band on average and up to 0.75."}, "notes": ["VASP then ran HSE06 on six of the defect's structures and on the perfect cell, with the atoms held. Those are the states that were stable in r²SCAN or might become so, and the hybrid hasn't tested any other charge. The valence-band top is the perfect cell's highest level, moved by r²SCAN's step from its k-point to the true top, and the gap of 3.9 eV is HSE06's by our DFT code.", "Where Mn has a partly filled d or f shell, its levels are less sure, since its structures and spins are r²SCAN's, and a hybrid too can misplace such a shell.", "Only the nearest neighbours are listed, so longer bonds may be left out.", "The remaining notes are on the crystal's structure and ground state.", "The gap in r²SCAN is typically 20 to 30% too narrow, by our tests."], "caution": "Some of these results are doubtful; see the notes after them.", "values": {"host_band_gap_eV": 3.87, "stable_charges": [3, 1, 0, -1, -2], "transition_levels": [{"charges": "+3/+1", "above_valence_band_eV": 0.68, "below_conduction_band_eV": 3.19}, {"charges": "+1/0", "above_valence_band_eV": 0.74, "below_conduction_band_eV": 3.13}, {"charges": "0/-1", "above_valence_band_eV": 1.64, "below_conduction_band_eV": 2.22}, {"charges": "-1/-2", "above_valence_band_eV": 1.87, "below_conduction_band_eV": 2.0}]}, "structure": {"cell": {"a": 8.191}, "sites": [["Ba", "8c", 0.25, 0.25, 0.25], ["Zr", "4a", 0, 0, 0], ["Ti", "4b", 0.5, 0.5, 0.5], ["O", "24e", 0.2573, 0, 0]], "relaxed_in": "r²SCAN", "starting_structure": "a calculated one from the Open Quantum Materials Database"}, "ground_state": {"method": "r²SCAN", "program": "our DFT code", "energy_above_hull_meV_per_atom": 1, "magnetic_order": "none"}, "notes_on_the_results": {"notes": ["Charges from +3 to −3 were calculated, in a supercell of 60 atoms whose images lie 10.0 Å apart. There, at one mean-value k-point, away from Γ, VASP relaxed 35 defect structures with PBEsol, and then, with r²SCAN, the best at each charge that the defect held. A relaxation stops, often at its first step in the second functional, once it is predicted to gain under 4 meV more in the first or 8 meV in the second, and that gain is counted. One that runs out of steps may have up to 50 meV left. The size correction (after Kumagai and Oba) uses a static permittivity of 130.", "As the Fermi level rises through the gap, the defect's charge goes from +3 to +1, then 0, then −1, then −2. (+3/+1) lies 0.68 eV above the valence-band top and 3.19 eV below the conduction-band bottom. It takes more than one electron at once (negative U), and there the charge +2 lies 0.15 eV higher. (+1/0) lies 0.74 eV above the valence-band top and 3.13 eV below the conduction-band bottom. (0/−1) lies 1.64 eV above the valence-band top and 2.22 eV below the conduction-band bottom. (−1/−2) lies 1.87 eV above the valence-band top and 2.00 eV below the conduction-band bottom.", "Counting from the valence-band top, the study from r²SCAN's energies, in the same gap, has (+3/+2) at 0.78 eV; (+2/0) at 1.08 eV; (0/−1) at 2.30 eV; (−1/−2) at 2.34 eV.", "At a charge of +3, with four unpaired electrons and 49% of the atoms' spin on one Mn, it has 6 O at 1.77 to 2.02 Å, where Zr had 6 O at 2.11 Å. At a charge of +1, with four unpaired electrons and 72% of the atoms' spin on one Mn, it has 6 O at 1.89 to 2.17 Å, where Zr had 6 O at 2.11 Å. At a charge of 0, with three unpaired electrons and 97% of the atoms' spin on one Mn, it has 6 O at 1.87 to 2.11 Å, where Zr had 6 O at 2.11 Å. At a charge of −1, with four unpaired electrons and 96% of the atoms' spin on one Mn, it has 6 O at 1.95 to 2.20 Å, where Zr had 6 O at 2.11 Å. At a charge of −2, with five unpaired electrons and 94% of the atoms' spin on one Mn, it has 6 O at 2.17 Å, where Zr had 6 O at 2.11 Å.", "At a charge of +3, HSE06 leaves a force of 1.4 eV/Å, net of any in the perfect cell, on an atom, so that state might gain up to some tenths of an eV by relaxing.", "The charge −1 is stable by only 0.12 eV, which is within this method's error, so it may not be stable at all. In such a compound of Ti, HSE06's gap may be too wide as well as too narrow, and the levels' depths err with it."]}, "run_times": {"this_property": ["Our DFT code, r²SCAN single point (10 atoms, 4×4×4 k-mesh): 6 s on 4 vCPUs (AMD EPYC).", "Our DFT code, HSE06 single point (10 atoms, 4×4×4 k-mesh): 10 s on 16 vCPUs (AMD EPYC).", "Our DFT code, r²SCAN single point with band energies (10 atoms, 5×5×5 k-mesh, bands at 4 k-points): 5 s on 4 vCPUs (AMD EPYC).", "Our DFT code, r²SCAN DFPT Γ-point phonons, permittivity and Born charges with their ground state (10 atoms, 5×5×5 k-mesh, further k-points of its own for the field's response): 14 s on 16 vCPUs (AMD EPYC).", "pydefect, finite-size charge corrections, 46 runs: 1 to 3 s each on 4 vCPUs, summing to 1.7 min.", "Its runs, timed or not, include those on the perfect crystal, and the semilocal search for the defect's structures."]}}